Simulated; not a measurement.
{"formula": "C7H12AlBCl6N2", "space_group": "P2_1", "property": "Bader charges", "method": {"name": "r²SCAN+rVV10, with Bader's analysis of the density", "program": "our DFT code", "known_error": "In our tests on over 100 crystals, our DFT code's and VASP's mean charges of an element differed by 0.01 e in the median, and by about 0.3 e at most, in perchlorates, where our DFT code's match a calculation with all the electrons."}, "notes": ["Sites are numbered by element in the order of the structure's list, and are given only where an element's atoms differ by 0.05 e or more.", "A Bader charge is not an oxidation state: in a salt it's usually smaller, and in an alloy it also counts how the atoms share the space.", "Our own script averages the atoms' charges, and gives any maximum of the density on a bond between two like atoms of a non-metal or metalloid to those atoms.", "The remaining notes are on the crystal's structure and ground state.", "In a crystal of molecules, the gap in r²SCAN+rVV10 was typically 35 to 45% narrower than by G₀W₀ in our tests."], "structure": {"cell": {"a": 8.252, "b": 10.398, "c": 8.865, "beta": 94.61}, "sites": [["N", "2a", 0.0807, 0, 0.2503], ["N", "2a", 0.2461, 0.9935, 0.0724], ["H", "2a", 0.0159, 0.5173, 0.5419], ["H", "2a", 0.0983, 0.6253, 0.6817], ["H", "2a", 0.1178, 0.8123, 0.4748], ["H", "2a", 0.1551, 0.4598, 0.6897], ["H", "2a", 0.2415, 0.9418, 0.5452], ["H", "2a", 0.2376, -0.0067, 0.8354], ["H", "2a", 0.331, 0.8055, 0.4674], ["H", "2a", 0.3642, 0.1133, 0.9264], ["H", "2a", 0.4261, 0.9495, 0.93], ["H", "2a", 0.4254, 0.4358, 0.7973], ["H", "2a", 0.4967, 0.7979, 0.2874], ["H", "2a", 0.4913, 0.8091, 0.0883], ["Al", "2a", 0.2795, 0.3408, 0.3458], ["B", "2a", 0.0215, 0.6188, 0.9977], ["C", "2a", 0.0567, 0.5274, 0.6609], ["C", "2a", 0.0996, 0.0401, 0.1068], ["C", "2a", 0.2118, 0.9289, 0.3046], ["C", "2a", 0.2259, 0.869, 0.4563], ["C", "2a", 0.3169, 0.9248, 0.1914], ["C", "2a", 0.3232, 0.0141, 0.9319], ["C", "2a", 0.4782, 0.8633, 0.1919], ["Cl", "2a", 0.0443, 0.2095, 0.8534], ["Cl", "2a", 0.0473, 0.3646, 0.2178], ["Cl", "2a", 0.2301, 0.618, 0.9738], ["Cl", "2a", 0.2354, 0.2203, 0.5345], ["Cl", "2a", 0.3742, 0.5233, 0.4191], ["Cl", "2a", 0.4487, 0.2449, 0.2128]], "relaxed_in": "r²SCAN+rVV10", "starting_structure": "a measured one from the Crystallography Open Database"}, "values": {"mean_charges_e": {"N": -1.31, "H": 0.07, "Al": 2.46, "B": 2.11, "C": 0.27, "Cl": -0.79}, "charges_of_unlike_sites_e": {"C1": 0.31, "C2": 0.35, "C3": 0.46, "C4": 0.01, "C5": 0.46, "C6": 0.31, "C7": 0.0, "Cl1": -0.71, "Cl2": -0.83, "Cl3": -0.71, "Cl4": -0.83, "Cl5": -0.83, "Cl6": -0.83}, "mean_basin_volumes_Å3": {"N": 10.6, "H": 6.4, "Al": 4.5, "B": 2.7, "C": 9.5, "Cl": 33.8}}, "ground_state": {"method": "r²SCAN+rVV10", "program": "our DFT code", "energy_above_hull_meV_per_atom": 128, "magnetic_order": "none"}, "run_times": {"this_property": ["Our DFT code, r²SCAN+rVV10 single point with Bader charges (58 atoms, 60 k-points): 55 s on 16 vCPUs (Intel Xeon)."]}}